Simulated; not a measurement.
{"formula": "Y3GaO6", "space_group": "Cmc2_1", "property": "barrier to an ion's migration", "of": {"ion": "Y", "charge": 3, "mechanism": "vacancy", "path": "the easiest that leads in all three directions"}, "method": {"name": "r²SCAN in a supercell, on paths from nudged elastic bands in the learned potential PET-MAD", "program": "The DFT code, with UPET 0.3.1 and ASE 3.30 for the paths", "known_error": ""}, "notes": ["The barrier is the least energy, above the lowest form of one isolated vacancy, at which the hops that were found join into one network in three directions. The energy to make the vacancy, its binding to other defects, and zero-point motion are left out.", "The supercell has 80 atoms and repeats every 10.4 Å, with the crystal's lattice held. The vacancy is made by removing Y³⁺, against a uniform background charge, so no polaron goes with it. A real vacancy may take a lower charge than that.", "The potential's own figures and the size corrections come from structures that the learned potential PET-MAD relaxed and DFT didn't. The potential was trained on r²SCAN, and has no notion of charge.", "Each energy has its own size correction, for the strain between the defect and its periodic copies, which the potential finds in a cell of 320 atoms. By a sum over point charges, the charge's interaction with its copies makes the barrier too high by about 2.7 eV divided by the static permittivity, which wasn't calculated.", "An element's sites are numbered in the order in which the structure lists them.", "The search follows a limited number of forms and hops, and can miss a lower path.", "Fixed settings of the search for hops, unless a run says otherwise: BFGS relaxes the defect's forms to 0.015 eV/Å or for 150 steps, whichever comes first. Each hop is first relaxed halfway along, in up to 5 of the roomiest ways past the atoms in between. Only hops that may bear on a barrier, and a few more, get a band, by one of those ways. Another way gets one only if its middle lies below that band's top, so a lower way can be missed. A band starts with 5 to 9 images between its ends, and has springs of 1 eV/Å² and the improved tangent. FIRE moves it to 0.3 eV/Å or for 25 steps, and then, with its top image climbing and looser limits for the others, to 0.04 eV/Å or for 80 steps. A band that passes a resting place is split there. A top image that hasn't settled is then moved on its own, by BFGS. A hop is given up if its ends relax to other places, if over 0.12 eV/Å is left on its top image, or if an atom jumps over 2.2 Å between images. In a larger cell BFGS relaxes each form and saddle to 0.01 eV/Å or for 110 steps, with a saddle kept from moving along its unstable mode, or along its band if none is found. It counts as lost there if its fastest atom's distance to one of its 4 nearest neighbours changes by over 0.3 Å. Any band still running 120 minutes into the search is stopped, and so is any relaxation at 180 minutes.", "Fixed settings of the denser bands in PET-MAD: up to 12 hops that still have no saddle, and may decide the easiest path or the barrier that was asked for, get such bands from two starts, and keep the lower. Those have 7 to 35 images between their ends, whatever number the run has set, and springs of 5 eV/Å². FIRE moves them whole for up to 250 steps, and only then do their top images climb, by BFGS. They are given up 220 minutes into the search, and in this potential the search's other two limits on time are 180 minutes longer than usual.", "Fixed settings of DFT's correction of a hop: it takes up to 10 quasi-Newton steps, which start from the potential's force constants and move no atom over 0.2 Å. They end once the next is predicted to change the energy by under 0.02 eV, or 0.06 after the last that is allowed, and that change is added. A saddle whose first forces reach 0.15 eV/Å (rms) is also tested by a step off it, if any step is left.", "The remaining notes are on the crystal's structure and ground state.", "The gap in r²SCAN is typically 20 to 30% too narrow, by our tests."], "caution": "Some of these results are doubtful; see the notes after them.", "structure": {"cell": {"a": 8.845, "b": 11.095, "c": 5.403}, "sites": [["Y", "4a", 0, 0.1023, 0], ["Y", "8b", 0.1933, 0.3946, 0.0466], ["Ga", "4a", 0, 0.3068, 0.5785], ["O", "4a", 0, 0.2849, 0.2419], ["O", "4a", 0, 0.4601, 0.7219], ["O", "8b", 0.1575, 0.2361, 0.7564], ["O", "8b", 0.1604, 0.0166, 0.2742]], "relaxed_in": "r²SCAN", "starting_structure": "a calculated one from the Materials Project"}, "values": {"barrier_in_all_three_directions_eV": 3.18, "hops_calculated_in_DFT": [{"between": "Y2 and Y1", "length_Å": 3.67, "saddle_above_the_lowest_form_eV": 2.74}, {"between": "Y2 and Y1", "length_Å": 4.01, "saddle_above_the_lowest_form_eV": 3.18}, {"between": "Y2 and Y1", "length_Å": 3.66, "saddle_above_the_lowest_form_eV": 3.48}, {"between": "Y2 and Y1", "length_Å": 3.57, "saddle_above_the_lowest_form_eV": 3.53}], "neighbours_of_the_moving_ion": {"at_the_limiting_saddle": "4 O at 2.01 to 2.31 Å, 1 more O at 2.73 Å and 1 Ga at 2.86 Å", "nearest_other_atom_there": "O at 3.27 Å", "nearest_O_there_had_they_not_moved": "1.46 to 2.61 Å", "nearest_O_when_it_is_on_its_lattice_site": "7 at 2.26 to 2.42 Å"}, "size_correction_in_the_barrier_eV": -0.26, "by_the_learned_potential_alone": {"barrier_in_all_three_directions_eV": 3.09, "energies_along_the_limiting_hop_without_size_correction_eV": [0.0, 0.67, 1.5, 2.68, 3.35, 2.87, 2.02, 1.2, 0.8], "limiting_hop_bows_by_Å": 0.6}}, "ground_state": {"method": "r²SCAN", "program": "dft", "energy_above_hull_meV_per_atom": 1, "magnetic_order": "none"}, "notes_on_the_results": {"notes": ["As the potential relaxes it, without DFT, the vacancy is lowest at Y2. It is 0.76 eV higher at Y1.", "The path also needs 1 other kind of hop, with a lower saddle, which this calculation left to the potential.", "On the potential's vacancy and saddle, r²SCAN found forces of 0.42 eV/Å (rms). Relaxing them in r²SCAN moved atoms by up to 0.13 Å. That took 2 steps for the vacancy and 4 steps for the saddle.", "Of 9 candidate hops, the potential has a finished band for 8. The search dropped 1 of the 9 beforehand, for lying over about 5 eV halfway or for sliding to another resting place. With no correction for the cell's size, it has the limiting hop's top at 3.35 eV. The lowest hops that this calculation left to the potential are one from Y2 to Y2, of 3.57 Å in the bc plane, with its top at 1.92 eV; one from Y2 to Y2, of 3.42 Å along a, at 2.95 eV; one from Y1 to Y1, of 3.53 Å in the bc plane, at 3.54 eV.", "The easiest path, which crosses the crystal along c, takes 1.84 eV, by a calculation that rests partly on structures which only the potential relaxed.", "The potential's own barrier is rough, as any over 3 eV is, since a potential learns few cells that are so squeezed.", "In the supercell the potential has 1.92 eV for the saddle that limits its own easiest path, and on the same structures, with no atom moved, a second potential, PET-OMat, has 1.98 eV."]}, "run_times": {"this_property": ["The learned potential PET-MAD, relaxations and nudged elastic bands for a vacancy's hops, then single points of the smaller cell in PET-OMat (79 atoms, at least 8 paths, minima and saddles relaxed again with 319 atoms): 10 min on 16 vCPUs (AMD EPYC).", "The learned potential PET-MAD, finite-difference Hessian to precondition DFT's steps, 5 runs (79 atoms): 62 s to 1.8 min each on 4 vCPUs (AMD EPYC), summing to 7.1 min.", "r²SCAN single point (79 atoms, 1 k-point, charged cell): 29 s on 4 vCPUs (AMD EPYC).", "r²SCAN single point, 22 runs (79 atoms, 1 k-point, charged cell): 14 to 29 s each on 4 vCPUs (AMD EPYC), summing to 8.5 min.", "Together these used 3.8 vCPU-hours."]}}